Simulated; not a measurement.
{"formula": "Y4SiS3", "space_group": "Pm-3m", "property": "plasma frequency and Fermi velocity", "method": {"name": "r²SCAN", "program": "The DFT code and BoltzTraP2 26.3.1", "known_error": "In our tests on 28 metals, its plasma frequencies missed the measured ones by 13% in the median and were mostly too high, most of all in the magnets Fe and FeSn, at 1.7 and 2.6 times the measured."}, "notes": ["BoltzTraP2 interpolated the bands from 60 irreducible k-points. The sums over the Fermi surface are at 300 K, without spin–orbit coupling. The plasma frequency is Drude's, unscreened. All electrons are taken to have one mean free path λ, which isn't calculated. Correlations that make electrons heavier are left out."], "caution": "The crystal's structure or ground state is in some doubt; see the notes after the results.", "values": {"plasma_frequency_eV": 4.34, "rms_fermi_velocity_1e5_m_per_s": 7.28, "resistivity_times_mean_free_path_1e-16_ohm_m2": 19.4}, "structure": {"cell": {"a": 5.617}, "sites": [["Y", "1a", 0, 0, 0], ["Y", "3c", 0, 0.5, 0.5], ["Si", "1b", 0.5, 0.5, 0.5], ["S", "3d", 0.5, 0, 0]], "relaxed_in": "r²SCAN", "starting_structure": "a calculated one from the Alexandria database"}, "ground_state": {"method": "r²SCAN", "program": "dft", "energy_above_hull_meV_per_atom": 11, "magnetic_order": "none"}, "notes_on_the_results": {"notes": ["On their own k-mesh, these sums have 0.30 states per eV and atom at the Fermi level.", "The remaining notes are on the crystal's structure and ground state.", "The crystal lies 11 meV per atom above another structure of this formula, one from the Materials Project in space group I4/mmm."]}, "run_times": {"this_property": ["r²SCAN single point with band energies, 2 runs (8 atoms, 256 k-points): 8 s (bands at 28 k-points) and 10 s (bands at 60 k-points) on 4 vCPUs (Intel Xeon).", "r²SCAN single point with band energies (8 atoms, 256 k-points, bands at 320 k-points): 15 s on 16 vCPUs (Intel Xeon).", "BoltzTraP2, band interpolation and Boltzmann transport, 2 runs (8 atoms, 6 bands): 6 s (28 irreducible k-points) and 8 s (60 irreducible k-points) on 4 vCPUs (AMD EPYC).", "Together these used 6.1 vCPU-minutes."]}}